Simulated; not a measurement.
{"case": "Mg in place of Ga at the interface of Ag(110) on GaAs(110)", "method": "The results below are calculated by density functional theory, and not measured. Each follows the name of its functional. The learned potential PET-MAD relaxed 54 starting structures. From its lowest and displacements of the best, r²SCAN in our DFT code (PAW, 500 eV, Gaussian smearing of 0.1 eV) relaxed 12 to 0.02 eV/Å on a shifted 3×3 k-mesh, and gave the listed sites' values on 6×6. The slab has a dipole correction. Its two ends are held, at the distance that PET-MAD's relaxation or else the clean cell gave, unless r²SCAN's stress across it was over 0.3 GPa and so reset that. HSE06, also in our DFT code, ran on the whole cell at r²SCAN's structures. Its value is its difference from r²SCAN on 4×4, added to r²SCAN's. Taking that on 3×3 instead moves the energies and shifts that are given by up to 0.02 eV. For 2 of HSE06's sites our DFT code warned that a state with a gap or unpaired electrons might lie lower, which wasn't pursued. Band edges are the bulk crystal's in the same functional, placed in the cell by the potential at its atoms. For the lower density, only each region's lowest site, and any undistorted rival of a distorted one, were relaxed again by r²SCAN in a wider cell, with spin where they had it and values on 3×3. The meshes leave a change of under about 0.03 eV between the densities unresolved. A site has spin only where a moment is given. Nothing has spin–orbit coupling.", "check_against_measurements": "Too few measurements were found to check this method on compounds: r²SCAN missed 5 measured shifts of the barrier, all but one by hydrogen at an unknown density, by 0.06 eV (root mean square), against 0.14 eV for guessing no change. At contacts on Si and Ge the same method failed its checks of both segregation energies and shifts. No measurement tested a segregation or partition energy at a contact on a compound, which site is lowest, the barriers themselves, or any value in HSE06 or at the lower density.", "numerical_checks": "In 24 cases at contacts, r²SCAN single points in VASP came within 0.08 eV of our DFT code's for one segregation energy each and any shift, and a finer k-mesh moved those by up to 0.04 eV. A longer search found no lower site for that energy but for a form of Se in Si that only a dense sheet can take. A slab thinner by a fifth moved four dopants' energies at one contact by up to 0.07 eV from the semiconductor's interior and 0.13 eV from the metal's.", "limits": "This is one ordered interface at 0 K, with one dopant atom in each cell. It has no steps, dislocations, vacancies, clusters or second phases, which can dominate a real sample, and nothing tests whether so much of the dopant would dissolve.", "interface": "Calculated figures here are r²SCAN's, unless another method is named. Ag (fcc, space group Fm-3m, with a = 4.11 Å before straining) is laid with its (110) face on GaAs(110), and its [0 0 1] direction along the semiconductor's [1 −1 0]. The semiconductor has r²SCAN's own lattice, and the contact is strained to fit it, by −2.4% both along that direction and across it. That leaves it under a mean compression of 2.5 GPa, which a relaxed film lacks. That stress raises a dopant's energy inside the contact by about 0.08 eV for each 5 Å³ that it adds, and does the opposite for one that shrinks the crystal. This orientation was picked because it fits a small cell, and needn't be the one in which a real film grows. The GaAs ends in a plane of 2 Ga and 2 As. The next plane has 2 Ag, and the one over it 4 Ag. The bonds from the semiconductor to the contact, up to 1.2 times the sum of the covalent radii, are 4 Ga–Ag of 2.59 to 2.78 Å and 4 As–Ag of 2.62 to 2.81 Å. The slab has 30 Å of the semiconductor under 15 Å of the contact. The contact's far face is held on the strained crystal's sites, and is bare. Hydrogen closes every bond of the semiconductor's far face. The learned potential PET-MAD searched over where the contact begins and how the two lie, with single atoms of Ag added or removed, and r²SCAN relaxed 9 of its lowest structures. The lowest of those was taken. Short anneals with that potential then found no lower arrangement of the same atoms. The search may have missed a lower structure, and kept only abrupt ones, so any mixing or further reaction of the two crystals is left out. The structure wasn't compared with a measured one.", "definitions": "The segregation energy is that of the cell with Mg on the lowest site found at the interface, less that with it on the lowest found in one side's interior, both in place of Ga. It is negative where the dopant prefers the interface, which reaches from about 3.7 Å under the boundary to 4.2 Å over it. The boundary is the height at which GaAs, below, meets Ag. The energies in sites count from that lowest site at the interface. Every cell is neutral and has one dopant, so in an interior too the dopants form a sheet. Its carriers can pass to the other side, 1 to 2 nm away, so that reference isn't a bulk crystal's at a set Fermi level. The shift is the doped cell's barrier for electrons less the clean cell's, from the electrostatic potential at the deep atoms of each side, so that it includes any band bending in the first 1 to 2 nm. The barrier for holes changes by as much the other way. A barrier lies between the Fermi level and a band edge of bulk GaAs, and is negative where the Fermi level is in that band. It wasn't tried in place of As or Ag or as an interstitial, where it may lie lower.", "warnings": ["Some of these results are doubtful; see the notes after them."], "dopant_density_in_1e14_per_cm2": 2.2, "segregation_energy_eV": {"from the interior of GaAs": {"r2SCAN": -0.66, "HSE06": -0.91}}, "electron_barrier_shift_eV": {"r2SCAN": 0.14, "HSE06": 0.17}, "lowest_site_at_the_interface": {"relaxed_in": "r2SCAN", "place": "the first atomic layer of GaAs", "sort": "in place of Ga", "height_over_the_boundary_A": -0.4, "neighbours": "3 As at 2.53 to 2.62 Å and 2 Ag at 2.71 to 2.97 Å", "replaces_atom": 59}, "barriers_eV": {"r2SCAN": {"clean": {"for electrons": 0.58, "for holes": 0.38}, "doped": {"for electrons": 0.72, "for holes": 0.24}}, "HSE06": {"clean": {"for electrons": 0.81, "for holes": 0.54}, "doped": {"for electrons": 0.98, "for holes": 0.37}}}, "at_a_lower_density_in_r2SCAN": {"dopant_density_in_1e14_per_cm2": 0.73, "segregation_energy_eV": {"from the interior of GaAs": -0.61}, "electron_barrier_shift_eV": 0.05, "neighbours_at_the_interface": "3 As at 2.54 to 2.60 Å and 2 Ag at 2.74 to 2.90 Å"}, "sites": [{"relaxed_in": "r2SCAN", "place": "the interior of GaAs", "sort": "in place of Ga", "height_over_the_boundary_A": -16.7, "neighbours": "4 As at 2.55 to 2.56 Å", "replaces_atom": 29, "counts_as_the_interface": false, "energy_eV": {"r2SCAN": 0.66, "HSE06": 0.91}, "raises_the_upper_ends_levels_against_the_lowers_by_eV": {"r2SCAN": -0.47}}, {"relaxed_in": "r2SCAN", "place": "the fifth atomic layer of GaAs", "sort": "in place of Ga", "height_over_the_boundary_A": -8.7, "neighbours": "4 As at 2.54 to 2.57 Å", "replaces_atom": 37, "counts_as_the_interface": false, "energy_eV": {"r2SCAN": 0.53}, "raises_the_upper_ends_levels_against_the_lowers_by_eV": {"r2SCAN": -0.38}}, {"relaxed_in": "r2SCAN", "place": "the second atomic layer of GaAs", "sort": "in place of Ga", "height_over_the_boundary_A": -2.5, "neighbours": "4 As at 2.54 to 2.66 Å", "replaces_atom": 57, "counts_as_the_interface": true, "energy_eV": {"r2SCAN": 0.13, "HSE06": 0.19}, "electron_barrier_shift_eV": {"r2SCAN": 0.31, "HSE06": 0.37}}, {"relaxed_in": "r2SCAN", "place": "the first atomic layer of GaAs", "sort": "in place of Ga", "height_over_the_boundary_A": -0.4, "neighbours": "3 As at 2.53 to 2.62 Å and 2 Ag at 2.71 to 2.97 Å", "replaces_atom": 59, "counts_as_the_interface": true, "energy_eV": {"r2SCAN": 0.0, "HSE06": 0.0}, "electron_barrier_shift_eV": {"r2SCAN": 0.14, "HSE06": 0.17}}], "change_in_an_electrons_potential_energy": {"about": "In r²SCAN, with the dopant on that lowest site: the median over the other atoms in slices of 4 Å, against the deep atoms of GaAs.", "height_over_the_boundary_A": [-30, -26, -22, -18, -14, -10, -6, -2, 2, 6, 10, 14], "eV": [0.0, 0.0, 0.0, 0.0, 0.0, 0.0, 0.01, 0.04, -0.11, -0.14, -0.14, -0.15]}, "structures": {"about": "Cartesian positions in Å, both relaxed in r²SCAN. The doped one has the lowest site at the interface, and began from PET-MAD's relaxed structure. Atoms count from 1.", "cell": [[4.007, 5.6668, 0.0], [-4.007, 5.6668, 0.0], [0.0, 0.0, 60.4592]], "boundary_z": 38.57, "held_atoms": [1, 2, 3, 4, 11, 12, 13, 14, 21, 22, 23, 24, 88, 89, 95, 96, 102, 103, 109, 110], "clean": ["Ga -0.028 11.246 7.783", "As -2.031 6.986 7.973", "Ga 1.976 2.842 9.894", "As -0.028 9.918 9.851", "Ga 3.982 5.660 11.856", "As -2.029 7.076 11.876", "Ga 1.980 2.829 13.872", "As -0.023 9.913 13.862", "Ga 3.986 5.662 15.865", "As -2.025 7.079 15.871", "Ga -0.028 5.579 7.782", "As 1.976 6.986 7.973", "Ga 1.976 8.509 9.893", "As -0.028 4.252 9.850", "Ga -0.025 5.660 11.856", "As 1.978 7.076 11.876", "Ga 1.980 8.496 13.872", "As -0.023 4.246 13.862", "Ga -0.021 5.662 15.865", "As 1.982 7.079 15.871", "H -0.028 10.372 6.501", "H -2.032 7.871 6.754", "H -0.028 4.705 6.500", "H 1.976 7.870 6.754", "Ga 1.984 2.829 17.872", "As -0.019 9.913 17.869", "Ga 3.990 5.662 19.872", "As -2.021 7.080 19.874", "Ga 1.988 2.829 21.876", "As -0.015 9.914 21.874", "Ga 3.994 5.663 23.877", "As -2.017 7.081 23.878", "Ga 1.992 2.830 25.881", "As -0.011 9.914 25.880", "Ga 3.997 5.664 27.883", "As -2.013 7.081 27.884", "Ga 1.996 2.831 29.887", "As -0.008 9.915 29.886", "Ga 1.984 8.496 17.872", "As -0.019 4.247 17.869", "Ga -0.017 5.663 19.872", "As 1.986 7.080 19.874", "Ga 1.988 8.496 21.876", "As -0.015 4.247 21.875", "Ga -0.013 5.663 23.877", "As 1.990 7.081 23.878", "Ga 1.992 8.497 25.880", "As -0.011 4.247 25.880", "Ga -0.010 5.663 27.883", "As 1.994 7.081 27.884", "Ga 1.996 8.498 29.887", "As -0.008 4.248 29.886", "Ga 4.001 5.667 31.888", "As -2.009 7.083 31.891", "Ga 2.003 2.837 33.893", "As -0.002 9.916 33.890", "Ga 3.990 5.670 35.896", "As -2.007 7.099 35.913", "Ga 2.005 2.817 37.994", "As 0.007 9.939 37.948", "Ga -0.006 5.667 31.888", "As 1.998 7.083 31.891", "Ga 2.003 8.504 33.893", "As -0.002 4.250 33.890", "Ga -0.017 5.670 35.896", "As 2.000 7.099 35.913", "Ga 2.005 8.484 37.994", "As 0.007 4.272 37.948", "Ag 3.066 4.919 40.509", "Ag 1.040 6.360 42.036", "Ag -0.950 7.776 43.497", "Ag -0.941 4.919 40.509", "Ag -1.020 2.126 40.489", "Ag 1.029 9.185 41.992", "Ag 3.034 4.931 43.473", "Ag -2.967 6.360 42.036", "Ag -0.950 2.109 43.497", "Ag 1.043 6.365 39.136", "Ag -1.020 7.793 40.489", "Ag 1.029 3.518 41.992", "Ag -0.973 4.931 43.473", "Ag -2.964 6.365 39.136", "Ag 1.045 3.523 45.007", "Ag -0.958 4.939 46.463", "Ag -2.964 6.355 47.982", "Ag -0.955 2.108 49.489", "Ag 1.046 9.189 50.964", "Ag 3.049 4.941 52.467", "Ag 1.044 6.358 53.959", "Ag 1.042 6.357 44.995", "Ag -0.962 7.772 46.478", "Ag 1.046 3.522 47.988", "Ag -0.963 4.941 49.484", "Ag -2.961 6.357 50.967", "Ag -0.958 2.108 52.467", "Ag 1.044 9.191 53.959", "Ag 1.045 9.189 45.007", "Ag 3.049 4.939 46.463", "Ag 1.044 6.355 47.982", "Ag -0.955 7.774 49.489", "Ag 1.046 3.522 50.964", "Ag -0.958 4.941 52.467", "Ag -2.963 6.358 53.959", "Ag -2.965 6.357 44.995", "Ag -0.962 2.106 46.478", "Ag 1.046 9.189 47.988", "Ag 3.045 4.941 49.484", "Ag 1.046 6.357 50.967", "Ag -0.958 7.775 52.467", "Ag 1.044 3.524 53.959"], "doped": ["Ga -0.028 11.246 7.789", "As -2.031 6.986 7.979", "Ga 1.976 2.842 9.900", "As -0.028 9.918 9.857", "Ga 3.952 5.661 11.863", "As -2.058 7.078 11.884", "Ga 1.927 2.834 13.880", "As -0.076 9.918 13.871", "Ga 3.908 5.668 15.874", "As -2.102 7.086 15.881", "Ga -0.028 5.579 7.788", "As 1.976 6.986 7.979", "Ga 1.976 8.509 9.899", "As -0.028 4.252 9.856", "Ga -0.055 5.661 11.862", "As 1.949 7.078 11.883", "Ga 1.928 8.500 13.880", "As -0.076 4.251 13.870", "Ga -0.099 5.668 15.874", "As 1.905 7.086 15.881", "H -0.028 10.372 6.507", "H -2.032 7.871 6.760", "H -0.028 4.705 6.506", "H 1.976 7.870 6.760", "Ga 1.882 2.838 17.882", "As -0.121 9.923 17.880", "Ga 3.863 5.674 19.883", "As -2.147 7.092 19.886", "Ga 1.837 2.843 21.888", "As -0.167 9.927 21.887", "Ga 3.818 5.679 23.889", "As -2.193 7.097 23.893", "Ga 1.790 2.848 25.896", "As -0.213 9.932 25.893", "Ga 3.772 5.683 27.896", "As -2.240 7.103 27.901", "Ga 1.742 2.854 29.905", "As -0.259 9.935 29.899", "Ga 1.882 8.505 17.882", "As -0.121 4.256 17.880", "Ga -0.144 5.674 19.883", "As 1.860 7.091 19.885", "Ga 1.837 8.510 21.887", "As -0.167 4.261 21.887", "Ga -0.190 5.679 23.890", "As 1.814 7.096 23.891", "Ga 1.791 8.515 25.893", "As -0.213 4.266 25.894", "Ga -0.237 5.685 27.896", "As 1.768 7.101 27.897", "Ga 1.746 8.520 29.899", "As -0.260 4.274 29.901", "Ga 3.728 5.685 31.901", "As -2.291 7.112 31.913", "Ga 1.689 2.859 33.925", "As -0.309 9.927 33.897", "Ga 3.711 5.708 35.875", "As -2.352 7.162 35.956", "Mg 1.618 2.999 38.098", "As -0.256 10.027 37.952", "Ga -0.287 5.697 31.901", "As 1.725 7.103 31.903", "Ga 1.705 8.535 33.897", "As -0.304 4.284 33.904", "Ga -0.380 5.759 35.867", "As 1.692 7.111 35.912", "Ga 1.684 8.558 37.944", "As -0.450 4.462 37.979", "Ag 3.102 4.894 40.498", "Ag 1.160 6.349 42.032", "Ag -0.881 7.743 43.513", "Ag -0.834 4.893 40.615", "Ag -0.863 2.089 40.335", "Ag 1.123 9.138 41.964", "Ag 3.118 4.897 43.463", "Ag -2.924 6.336 42.001", "Ag -0.885 2.093 43.503", "Ag 1.070 6.352 39.121", "Ag -0.940 7.756 40.523", "Ag 1.115 3.466 41.985", "Ag -0.897 4.912 43.479", "Ag -2.762 6.173 39.101", "Ag 1.104 3.500 44.998", "Ag -0.912 4.920 46.460", "Ag -2.928 6.345 47.982", "Ag -0.936 2.098 49.488", "Ag 1.057 9.183 50.965", "Ag 3.049 4.941 52.467", "Ag 1.044 6.358 53.959", "Ag 1.106 6.332 44.991", "Ag -0.915 7.751 46.480", "Ag 1.078 3.508 47.987", "Ag -0.939 4.933 49.488", "Ag -2.949 6.353 50.966", "Ag -0.958 2.108 52.467", "Ag 1.044 9.191 53.959", "Ag 1.098 9.168 45.001", "Ag 3.095 4.919 46.465", "Ag 1.079 6.341 47.983", "Ag -0.934 7.765 49.488", "Ag 1.057 3.514 50.963", "Ag -0.958 4.941 52.467", "Ag -2.963 6.358 53.959", "Ag -2.913 6.336 44.976", "Ag -0.915 2.088 46.478", "Ag 1.079 9.176 47.986", "Ag 3.070 4.933 49.489", "Ag 1.056 6.352 50.967", "Ag -0.958 7.775 52.467", "Ag 1.044 3.524 53.959"]}, "notes_on_the_results": {"warnings": ["In r²SCAN a site about halfway to the interior of GaAs differs from the like site there by −0.13 eV, so that reference depends on its depth or its neighbours."]}, "run_times": ["r²SCAN relaxation in our DFT code, 13 runs (110 atoms): 247 to 572 s each on 16 vCPUs (AMD EPYC).", "search of the dopant's sites with the learned potential PET-MAD (110 atoms): 172 s on 16 vCPUs (AMD EPYC).", "r²SCAN single point in our DFT code, 16 runs (110 atoms): 142 to 577 s each on 16 vCPUs (AMD EPYC, Intel Xeon).", "HSE06 single point in our DFT code, 4 runs (110 atoms): 482 to 784 s each on 60 vCPUs (Intel Xeon).", "HSE06 single point in our DFT code, 4 runs (110 atoms): 231 to 461 s each on 32 vCPUs (AMD EPYC, Intel Xeon).", "r²SCAN relaxation in our DFT code, 3 runs (330 atoms): 375 to 737 s each on 32 vCPUs (AMD EPYC).", "r²SCAN single point in our DFT code, 3 runs (330 atoms): 328 to 961 s each on 60 vCPUs (Intel Xeon).", "r²SCAN band edges of a bulk crystal in our DFT code, 2 runs (2 atoms): 5 to 7 s each on 16 vCPUs (AMD EPYC).", "HSE06 band edges of a bulk crystal in our DFT code (2 atoms): 8 s on 16 vCPUs (AMD EPYC)."]}